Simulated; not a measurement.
{"formula": "Zr6PdZn5", "space_group": "Immm", "property": "orbital make-up of the electronic states", "method": {"name": "r²SCAN, with Löwdin's projections of the states", "program": "our DFT code", "known_error": "In our tests on 61 crystals, our DFT code and VASP agreed within 0.05 eV on a centre and 1 point on a share nine times in ten, but another choice of orbitals often changes a share by 10 to 60% of itself, and typically moves a centre by 0.1 eV, or by 0.3 for an early metal's d and 0.7 for a metal's p."}, "notes": ["Our DFT code projects the states on free atoms' orbitals, made orthogonal by Löwdin's method, and our own script averages over energy, so counts and shares are approximate.", "A shell's centre is the mean energy of the middle 80% of its filled states, over all its element's atoms, and its marks are the means around their 10% and 90% points. Its count includes its share of the bonds, so a formally empty shell has one too.", "In our tests against measurement (in arXiv:1505.05245 and arXiv:2007.11150), r²SCAN put the d states of Zn and Cd 1.6 to 3.2 eV too high.", "Energies are from the Fermi level, and states are counted down to −12 eV, or −17 for Zr 4d and Zn 3d. A shell may have gaps between its marks, so its centre is a mean and needn't be a level. Weight in a distant band can pull a mark far out, and the centre too.", "Densities of states are of both spins, and are converged to about 5%, except beside narrow peaks and in dips. Those at the Fermi level are averaged over about 0.1 eV, so beside a steep edge they take in its tail.", "The rest of the states lies in shells that aren't named, such as most elements' outer s, or in no orbital, as between the atoms. Most metals' empty p shells aren't projected on, so their neighbours' counts and shares take in part of that weight."], "caution": "The crystal's structure or ground state is in some doubt; see the notes after the results.", "structure": {"cell": {"a": 4.726, "b": 6.605, "c": 14.192}, "sites": [["Zr", "4g", 0, 0.2519, 0], ["Zr", "8l", 0, 0.2491, 0.3328], ["Pd", "2b", 0, 0.5, 0.5], ["Zn", "2c", 0.5, 0.5, 0], ["Zn", "4i", 0, 0, 0.1665], ["Zn", "4j", 0.5, 0, 0.3325]], "relaxed_in": "r²SCAN", "starting_structure": "a calculated one from the Alexandria database"}, "values": {"filled_shells": {"Zr 4d": {"electrons_per_atom": 3.4, "centre_eV": -1.8, "lower_mark_eV": -4.9, "upper_mark_eV": -0.3}, "Pd 4d": {"electrons_per_atom": 9.2, "centre_eV": -3.67, "lower_mark_eV": -4.3, "upper_mark_eV": -2.3}, "Zn 3d": {"electrons_per_atom": 9.9, "centre_eV": -7.34, "lower_mark_eV": -7.5, "upper_mark_eV": -7.2}}, "states_at_the_fermi_level_per_eV_per_atom": 0.6, "mean_states_per_eV_per_atom_in_ranges_from_the_fermi_level": {"−1.5 to 0 eV": 0.76, "−0.3 to 0 eV": 0.81, "0 to 0.3 eV": 0.56, "0 to 1.5 eV": 0.74}, "shares_at_the_fermi_level_percent": {"Zr 4d": 72, "Pd 4d": 9, "Zn 3d": 1, "the rest": 18}, "states_at_the_fermi_level_per_eV_per_atom_of_its_element": {"Zr 4d": 0.88, "Pd 4d": 0.65, "Zn 3d": 0.009}}, "ground_state": {"method": "r²SCAN", "program": "our DFT code", "energy_above_hull_meV_per_atom": 48, "magnetic_order": "antiferromagnetic", "kind_of_order_is_decided_in_this_method": false}, "notes_on_the_results": {"notes": ["Within 1.5 eV of the Fermi level the density of states, per eV and atom and averaged over about 0.1 eV, is highest (1.05) at +0.70 eV. Within 1.5 eV of the Fermi level it is lowest (0.55) at +0.10 eV.", "The remaining notes are on the crystal's structure and ground state.", "The magnetic order is undecided, since the lowest states are too close to rank with confidence. DFT often gives a metal weak moments that the real one lacks, so this one's may not be real."]}, "run_times": {"this_property": ["Our DFT code, r²SCAN single point with density of states (24 atoms, 144 k-points, 700-point k-mesh for the density of states, spin-polarised): 2.4 min on 16 vCPUs (AMD EPYC)."]}}